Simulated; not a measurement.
{"formula": "Y2Au", "space_group": "Cmc2_1", "property": "magnetic ground state among collinear orders", "method": {"name": "r²SCAN", "program": "dft", "known_error": "On metals with no moment on V to Ni or in an f shell in our tests, it told rightly whether a magnet has a net moment or is an antiferromagnet in 4 of 7, gave moments to 7 of 18 that have no magnetic order, and made weak magnets' moments several times too large. Its competing phases and elements may have used any of our builds. Put on one zero, their energies agreed within 0.13 meV per atom in nine of ten, but about one magnetic run in fifty ended in another state."}, "notes": ["The moments are spins alone, and a site's is that within a sphere whose radius is about 0.4 of its atom's shortest bond.", "A label such as Y2 counts that element's sites, in the structure's order.", "The values leave out spin–orbit coupling."], "caution": "Some of these results are doubtful; see the notes after them.", "structure": {"cell": {"a": 3.758, "b": 12.839, "c": 6.871}, "sites": [["Y", "4a", 0, 0.0217, 0], ["Y", "4a", 0, 0.2917, 0.1879], ["Au", "4a", 0, 0.3807, 0.7728]], "relaxed_in": "r²SCAN", "starting_structure": "a calculated one from the Alexandria database"}, "values": {"magnetic_order": "antiferromagnetic", "kind_of_order_is_decided_in_this_method": true, "net_moment_μB_per_formula_unit": 0.0, "site_moments_μB": {"Y2": [0.11, -0.11]}, "list_of_orders": [{"order": "the ground state's order", "energy_meV_per_magnetic_atom": -15.3}, {"order": "parallel spins", "energy_meV_per_magnetic_atom": 0}, {"order": "no moments", "energy_meV_per_magnetic_atom": 8.0}]}, "ground_state": {"method": "r²SCAN", "program": "dft", "energy_above_hull_meV_per_atom": 67}, "notes_on_the_results": {"notes": ["By their coarse meshes of k-points, the list's energies can be several meV off.", "The crystal lies 67 meV per atom above another structure of this formula, a measured one (COD 2018284) in space group Pnma.", "Spins are parallel out to 3.76 Å, and opposed in all of the Y2–Y2 pairs at 4.06 Å. The spins form alternating (001) layers, 3.4 Å apart. DFT often gives a metal weak moments that the real one lacks, so this one's may not be real.", "This is the lowest state found from seven collinear starts. The list's distances and energies, per magnetic atom, are from rougher runs with fewer k-points, on the structure relaxed from parallel spins. With the two compared states relaxed and with the full k-points, this state lies 18.9 meV per magnetic atom below parallel spins. The atoms that count as magnetic here are half of the Y."]}}